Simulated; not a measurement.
{"formula": "NbS2Br2", "space_group": "P-1", "property": "Bader charges", "method": {"name": "r²SCAN+rVV10, with Bader's analysis of the density", "program": "our DFT code", "known_error": "In our tests on over 100 crystals, our DFT code's and VASP's mean charges of an element differed by 0.01 e in the median, and by about 0.3 e at most, in perchlorates, where our DFT code's match a calculation with all the electrons."}, "notes": ["A Bader charge is not an oxidation state: in a salt it's usually smaller, and in an alloy it also counts how the atoms share the space.", "Our own script averages the atoms' charges, and gives any maximum of the density on a bond between two like atoms of a non-metal or metalloid to those atoms.", "The remaining notes are on the crystal's structure and ground state.", "The gap in r²SCAN+rVV10 is typically 20 to 30% too narrow, by our tests."], "values": {"mean_charges_e": {"Nb": 1.75, "S": -0.34, "Br": -0.54}, "mean_basin_volumes_Å3": {"Nb": 12.4, "S": 23.3, "Br": 31.5}}, "structure": {"cell": {"a": 6.562, "b": 6.569, "c": 7.264, "alpha": 89.91, "beta": 67.38, "gamma": 60.47}, "sites": [["Nb", "2i", 0.1269, 0.1244, 0.4991], ["S", "2i", 0.1466, 0.9406, 0.1879], ["S", "2i", 0.2009, 0.7604, 0.6344], ["Br", "2i", 0.2446, 0.4179, 0.2647], ["Br", "2i", 0.348, 0.1792, 0.7353]], "relaxed_in": "r²SCAN+rVV10", "starting_structure": "a calculated one from the Materials Project"}, "ground_state": {"method": "r²SCAN+rVV10", "program": "our DFT code", "energy_above_hull_meV_per_atom": 0, "magnetic_order": "none"}, "run_times": {"this_property": ["Our DFT code, r²SCAN+rVV10 single point with Bader charges (10 atoms, 180 k-points): 11 s on 16 vCPUs (AMD EPYC)."]}}